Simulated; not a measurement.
{"formula": "Sr2Au4AlGe3", "space_group": "P-4m2", "property": "relaxed structure and formation energy", "method": {"name": "r²SCAN", "program": "our DFT code", "known_error": "On alloys and other crystals with few anions or none in our tests, it missed measured formation enthalpies by 0.05 eV per atom and volumes by 1.5% on average. Its competing phases and elements may have used any of our builds. Put on one zero, their energies agreed within 0.13 meV per atom in nine of ten, but about one magnetic run in fifty ended in another state."}, "notes": ["A learned potential took the relaxation's first steps, and DFT finished it. No distortion of lower symmetry was looked for, except any that an order of spins or orbitals brings, so the crystal may be unstable against one.", "The values with spin–orbit coupling rest on a further run, with no atom moved. All the others leave it out. In our tests on six compounds, our DFT code and VASP differed by 0.01 eV per atom on average in the coupling's effect on the formation energy.", "The hull is built from a list of measured and predicted phases of these elements, in the same method. Most of those were relaxed by a learned potential and then loosely by DFT, which in a few left the potential's cell as it was.", "In our tests the cohesive energies of 22 transition metals missed by 0.4 eV per atom on average, and a compound carries its elements' errors in proportion.", "The states at the Fermi level are averaged over about 0.1 eV.", "A label such as Au1 counts that element's sites, in the structure's order.", "The formation energy is relative to fcc Sr (ferromagnetic in r²SCAN, unlike the real metal; the moments lower that metal by about 8 meV per Sr atom), fcc Au, fcc Al and diamond Ge.", "Our list of phases has no other structure of this formula, so none was compared."], "values": {"formation_energy_eV_per_atom": -0.566, "energy_above_hull_meV_per_atom": 16, "cohesive_energy_eV_per_atom": 3.82, "band_gap_eV": 0.0, "states_at_fermi_level_per_eV_per_atom": 0.36, "unenhanced_sommerfeld_coefficient_mJ_per_K2_per_mol_of_atoms": 0.86, "density_g_per_cm3": 9.42, "volume_Å3_per_atom": 21.3, "magnetic_order": "none", "formation_energy_with_spin_orbit_eV_per_atom": -0.587, "band_gap_with_spin_orbit_eV": 0.0, "states_at_fermi_level_with_spin_orbit_per_eV_per_atom": 0.36, "dimensions_of_bonding": 3, "is_polar": false, "nearest_neighbours_Å": {"Au–Ge": 2.57, "Au–Al": 2.62, "Sr–Ge": 3.36}, "neighbours": {"Sr": "6 Ge (4 at 3.36 and 2 at 3.55 Å), 8 Au (4 at 3.43 and 4 at 3.44 Å) and 2 Al at 3.55 Å [1 more Ge at 4.04 Å]", "Au1 and Au2": "4 Ge at 2.64 Å, 4 Au at 3.14 Å and 4 Sr at 3.43 Å", "Au3": "3 Ge (1 at 2.57 and 2 at 2.62 Å), 2 Al at 2.62 Å and 4 Sr at 3.44 Å", "Al": "4 Au at 2.62 Å, 4 Ge at 3.14 Å and 4 Sr at 3.55 Å [distorted cuboctahedron]", "Ge1": "4 Au at 2.62 Å, 4 Al at 3.14 Å and 4 Sr at 3.55 Å [distorted cuboctahedron]", "Ge2": "5 Au (1 at 2.57 and 4 at 2.64 Å) and 4 Sr at 3.36 Å"}, "lowest_mixture_of_other_formulas": [{"formula": "SrAu2Ge2", "space_group": "I4/mmm", "share_of_atoms": 0.444, "formation_energy_eV_per_atom": -0.514, "structure_is_from": "the Materials Project"}, {"formula": "Sr2Au6Al3", "space_group": "R-3c", "share_of_atoms": 0.367, "formation_energy_eV_per_atom": -0.702, "structure_is_by_analogy": true}, {"formula": "Sr2AuGe3", "space_group": "Fmmm", "share_of_atoms": 0.133, "formation_energy_eV_per_atom": -0.722, "structure_is_from": "OQMD"}, {"formula": "Ge", "share_of_atoms": 0.056}], "energy_above_that_mixture_meV_per_atom": 16}, "structure": {"cell": {"a": 4.447, "c": 10.769}, "sites": [["Sr", "2g", 0, 0.5, 0.2429], ["Au", "1a", 0, 0, 0], ["Au", "1b", 0.5, 0.5, 0], ["Au", "2g", 0, 0.5, 0.6286], ["Al", "1c", 0.5, 0.5, 0.5], ["Ge", "1d", 0, 0, 0.5], ["Ge", "2g", 0, 0.5, 0.8674]], "relaxed_in": "r²SCAN", "before_relaxation": {"source": "a calculated one from the Alexandria database", "space_group": "P-4m2", "cell": {"a": 4.466, "c": 11.014}, "sites": [["Sr", "2g", 0, 0.5, 0.2428], ["Au", "1a", 0, 0, 0], ["Au", "1b", 0.5, 0.5, 0], ["Au", "2g", 0, 0.5, 0.629], ["Al", "1c", 0.5, 0.5, 0.5], ["Ge", "1d", 0, 0, 0.5], ["Ge", "2g", 0, 0.5, 0.8661]]}}, "notes_on_the_results": {"notes": ["No lower state came from starting with parallel or opposed spins."]}, "run_times": {"relaxation_and_ground_state": ["The learned potential PET-MAD, first guess at the structure, which DFT may not use (10 atoms): 8 s on 4 vCPUs (AMD EPYC).", "Our DFT code, r²SCAN single point, 10 runs: from 11 s (10 atoms, 144 k-points, light settings) to 44 s (20 atoms, 72 k-points, spin-polarised, light settings) on 4 vCPUs (AMD EPYC), summing to 3.9 min.", "Our DFT code, r²SCAN single point (20 atoms, 72 k-points, spin-polarised, light settings): 31 s on 16 vCPUs (AMD EPYC).", "Our DFT code, r²SCAN relaxation (10 atoms, 196 k-points, 5 steps): 11 s on 16 vCPUs (AMD EPYC).", "Our DFT code, r²SCAN single point with band energies (10 atoms, 200 k-points, bands at 121 k-points): 16 s on 16 vCPUs (AMD EPYC).", "Our DFT code, r²SCAN single point with density of states (10 atoms, 147 k-points, 1,176-point k-mesh for the density of states): 15 s on 16 vCPUs (AMD EPYC).", "Our DFT code, r²SCAN+SOC single point with density of states (10 atoms, 147 k-points, 1,176-point k-mesh for the density of states): 41 s on 16 vCPUs (AMD EPYC).", "Together these used 47 vCPU-minutes."]}}